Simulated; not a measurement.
{"formula": "Ni15PdGe4", "space_group": "P4/mmm", "property": "magnetic ground state among collinear orders", "method": {"name": "r²SCAN", "program": "dft", "known_error": "On metals of V to Ni other than oxides and halides in our tests, it told rightly whether a magnet has a net moment or is an antiferromagnet in 82 of 96, made strong magnets' net moments 14% too large on average, and gave moments to 13 of 22 that have no magnetic order. Its competing phases and elements may have used any of our builds. Put on one zero, their energies agreed within 0.13 meV per atom in nine of ten, but about one magnetic run in fifty ended in another state."}, "notes": ["The moments are spins alone, and a site's is that within a sphere whose radius is about 0.4 of its atom's shortest bond.", "A label such as Ni1 counts that element's sites, in the structure's order.", "Moments that are too large can reverse the polarisation's sign, as they do in iron.", "In our tests r²SCAN made most magnetic metals' net moments too large, a few by over half. A weak moment can be several times too large, and even a large one may not be real."], "caution": "Some of these results are doubtful; see the notes after them.", "structure": {"cell": {"a": 3.556, "c": 17.69}, "sites": [["Ni", "1a", 0, 0, 0], ["Ni", "2e", 0, 0.5, 0.5], ["Ni", "2g", 0, 0, 0.203], ["Ni", "2g", 0, 0, 0.4008], ["Ni", "4i", 0, 0.5, 0.104], ["Ni", "4i", 0, 0.5, 0.3012], ["Pd", "1c", 0.5, 0.5, 0], ["Ge", "2h", 0.5, 0.5, 0.2013], ["Ge", "2h", 0.5, 0.5, 0.4008]], "relaxed_in": "r²SCAN", "starting_structure": "a calculated one from the Alexandria database"}, "values": {"magnetic_order": "ferromagnetic", "kind_of_order_is_decided_in_this_method": false, "net_moment_μB_per_formula_unit": 4.23, "magnetisation_T": 0.22, "site_moments_μB": {"Ni1": 0.75, "Ni3": 0.37, "Ni4": 0.1, "Ni5": 0.54, "Ni6": 0.15, "Pd": 0.26}, "spin_polarisation_at_fermi_level_percent": -66, "list_of_orders": [{"order": "parallel spins", "energy_meV_per_magnetic_atom": 0}, {"order": "spins opposed in none of the Ni5–Ni5 pairs at 2.51 Å, none of the Ni6–Ni6 pairs at 2.51 Å, none of the Ni1–Ni1 pairs at 3.56 Å and all of the Ni6–Ni6 pairs at 7.03 Å", "energy_meV_per_magnetic_atom": 1.3}, {"order": "spins opposed in half of the Ni1–Ni1 pairs at 3.56 Å and none of the Ni6–Ni6 pairs at 7.03 Å (0.2 to 0.7 μB on only 7/11 of the Ni)", "energy_meV_per_magnetic_atom": 29}]}, "ground_state": {"method": "r²SCAN", "program": "dft", "energy_above_hull_meV_per_atom": 47}, "notes_on_the_results": {"notes": ["By their coarse meshes of k-points, the list's energies can be several meV off.", "The polarisation is averaged over about 0.1 eV, and is negative since it favours the minority spin.", "The magnetic order is undecided, since the lowest states are too close to rank with confidence. One of them has opposed spins and no net moment, and the values are for another.", "This is the lowest state found from 43 collinear starts. The list's distances and energies, per magnetic atom, are from rougher runs with fewer k-points, on the structure relaxed from parallel spins. With the full k-points, and relaxed only where that promised a gain, the best other state lies 0.6 meV per magnetic atom higher. The list leaves out further states, from +37 up. The atoms that count as magnetic here are 1/3 of the Ni."]}}